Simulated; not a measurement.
{"formula": "Ca2Hf7O16", "space_group": "R-3", "property": "doping limits", "method": {"name": "r²SCAN supercells of the charged native defects, at one k-point, corrected for their size, and set against HSE06's band edges", "program": "VASP 6.6.1, with our DFT code for the band edges and the permittivity, and pydefect 0.10.1 for the correction", "known_error": "Where two crystals' limits differed by 0.75 eV or more, the one with the lower value had reached the higher measured carrier density in 26 of 26 p-type pairs, mostly against three oxides, and 36 of 47 n-type ones, and in wide gaps the limits can be too hopeful by 0.7 eV or more."}, "notes": ["The limits are from vacancies of Ca, Hf and O; interstitial Ca, Hf and O; the antisites O on Ca, O on Hf, Ca on O, Hf on O, Hf on Ca and Ca on Hf. Of the sites of O, only three were calculated. Net charges are in brackets, with any spin. With its electrons paired, each is taken at its usual charges, or, if it has none, at growing charges of both signs, up to one that is too great for it, and beyond 4 only as far as its ions' full charges lead. Unpaired electrons are tried where one of those states has a level for them. A listed state needn't be the defect's stable one anywhere in the gap, and at a high charge may include carriers that the host traps beside it. The supercell has 75 atoms, and its images lie 9.5 Å apart. There, at one mean-value k-point, away from Γ, VASP relaxed 95 defect structures with PBEsol, and then, with r²SCAN, each defect's best at each charge that it held. A relaxation stops, often at its first step in the second functional, once it is predicted to gain under 4 meV more in the first or 8 meV in the second, and that gain is counted. One that runs out of steps may have up to 50 meV left. The size correction (after Kumagai and Oba) uses a static permittivity of 18.3 to 18.9 by axis.", "A limit is the Fermi level at which the first of these native defects costs nothing, and says nothing of whether a dopant dissolves or is shallow.", "The remaining notes are on the crystal's structure and ground state.", "The gap in r²SCAN is typically 20 to 30% too narrow, by our tests."], "values": {"host_band_gap_eV": 5.98, "p_type_limit_above_valence_band_eV": 1.51, "n_type_limit_below_conduction_band_eV": 0.87, "growth_for_these_limits": "the best for each doping", "are_only_lower_bounds": true}, "structure": {"cell": {"a": 6.327, "c": 26.355}, "sites": [["Ca", "6c", 0, 0, 0.3333], ["Hf", "3a", 0, 0, 0], ["Hf", "18f", 0.0016, 0.3725, 0.8859], ["O", "6c", 0, 0, 0.238], ["O", "6c", 0, 0, 0.4263], ["O", "18f", 0.0076, 0.2882, 0.9596], ["O", "18f", 0.0135, 0.2876, 0.1361]], "relaxed_in": "r²SCAN", "starting_structure": "a calculated one from the Materials Project"}, "ground_state": {"method": "r²SCAN", "program": "our DFT code", "energy_above_hull_meV_per_atom": 3, "magnetic_order": "none"}, "notes_on_the_results": {"notes": ["Aligned by the mean electrostatic potential, HSE06's valence-band top lies 0.70 eV below r²SCAN's, and its conduction-band bottom 0.42 eV above r²SCAN's, whose gap is 4.86 eV with the supercell's settings. These values leave out spin–orbit coupling, which hardly changes the ground state's gap. HSE06 can make a gap this wide too narrow, and both limits too hopeful. In our tests the limits were up to 0.7 eV too hopeful in main-group oxides and nitrides, and the gaps fell shortest in salts, while those of titanates and a tantalate were about right. The chemical potentials are bounded by the crystal's competing phases, calculated in our DFT code with r²SCAN at 0 K, and by O₂ at 1000 K and 1 bar, with free energies from CODATA and the NIST-JANAF tables. Any lower form of its own formula is ignored. These energies put the crystal 3 meV per atom above its competing phases of other formulas, which is within the functional's error, so it is taken as level with them, which narrows the chemical potentials' range or fixes them.", "p-type limit: 1.51 eV, counted from the valence-band top into the gap. With the Fermi level there, the O vacancy (2+) costs nothing. This is with chemical potentials, counted from the elements at 0 K, of −5.76 eV for Ca, −9.21 eV for Hf and −1.10 eV for O, in equilibrium with O₂ gas at 1000 K and 1 bar, solid HfO₂ from the Materials Project and solid CaHfO₃ from the Materials Project.", "In that growth, with the Fermi level at the valence-band top, the formation energies, in the order in which the donors would pin it, are −3.03 eV for the O vacancy (2+), −2.61 eV for Hf on Ca (2+), −3.75 eV for Hf on O (6+), −1.99 eV for Ca on O (4+), −1.90 eV for interstitial Hf (4+), −0.47 eV for Hf on O (5+, spin 1/2), 0.56 eV for interstitial Ca (2+), 1.48 eV for interstitial Hf (3+, spin 1/2), 3.28 eV for Hf on O (4+), 2.54 eV for Ca on O (3+, spin 1/2), 1.82 eV for Hf on Ca (+, spin 1/2), 6.67 eV for Hf on O (3+, spin 1/2), 6.23 eV for Ca on O (2+), 4.67 eV for O on Ca (+, spin 1/2), 5.05 eV for interstitial Ca (+, spin 1/2), 10.55 eV for Hf on O (2+), 10.65 eV for Ca on O (+, spin 1/2) and 14.72 eV for Hf on O (+, spin 1/2). Around the O vacancy (2+), its 3 nearest Hf (at first 2.08 Å away) move about 0.2 Å outwards, its nearest Ca (at first 2.45 Å away) moves about 0.15 Å outwards, and its 3 nearest O (at first 2.51 Å away) move about 0.35 Å inwards.", "n-type limit: 0.87 eV, counted from the conduction-band bottom into the gap. With the Fermi level there, Ca on Hf (2−) costs nothing. This is with chemical potentials, counted from the elements at 0 K, of −1.19 eV for Ca, −0.06 eV for Hf and −5.67 eV for O, in equilibrium with solid HfO₂ from the Materials Project, solid CaHfO₃ from the Materials Project and solid Hf₆O (structure by analogy). The limit depends on how stable solid Hf₆O really is, for which only a predicted structure was used.", "In that growth, with the Fermi level at the conduction-band bottom, the formation energies, in the order in which the acceptors would pin it, are −1.73 eV for Ca on Hf (2−), −1.72 eV for interstitial O (2−), −1.18 eV for the Ca vacancy (2−), −2.22 eV for O on Ca (4−), −2.17 eV for O on Hf (6−), −1.42 eV for the Hf vacancy (4−), 1.55 eV for O on Hf (5−, spin 1/2), 1.56 eV for Ca on O (4−), 2.40 eV for Hf on O (5−, spin 1/2), 1.74 eV for O on Ca (3−, spin 1/2), 2.71 eV for Hf on O (4−), 2.53 eV for the Hf vacancy (3−, spin 1/2), 2.77 eV for Ca on O (3−, spin 1/2), 3.65 eV for Hf on O (3−, spin 1/2), 5.90 eV for O on Hf (4−), 3.73 eV for Ca on O (2−), 4.54 eV for Hf on O (2−), 8.34 eV for O on Hf (3−, spin 1/2), 5.64 eV for O on Ca (2−), 4.58 eV for the Ca vacancy (−, spin 1/2), 5.21 eV for Ca on O (−, spin 1/2), 5.81 eV for Hf on O (−, spin 1/2), 12.34 eV for O on Hf (2−), 9.90 eV for O on Ca (−, spin 1/2) and 16.68 eV for O on Hf (−, spin 1/2). Ca on Hf (2−) has 7 O at 2.19 to 2.55 Å, where Hf had 7 O at 2.02 to 2.27 Å.", "O on Ca (2+), O on Hf (2+) and O on Hf (+) are left out, since each doesn't hold that charge here, and takes electrons from the valence band or from distant atoms. Whether a defect holds a charge was tested only in PBEsol or r²SCAN, so a state that is left out might be held with the Fermi level between r²SCAN's band edge and HSE06's. A hole or an electron in a wide orbital that is made of a band's own states is taken to move with that band's edge from r²SCAN to HSE06. The formation energies above include that change, which is 0.70 eV for the Ca vacancy (−, spin 1/2).", "A self-trapped electron in the perfect crystal, which isn't counted here, costs nothing with the Fermi level perhaps 1.08 eV below the conduction-band bottom, so by this method it pins the Fermi level there first."]}, "run_times": {"this_property": ["Our DFT code, r²SCAN single point (25 atoms, 32 k-points): 12 s on 4 vCPUs (Intel Xeon 6975P-C).", "Our DFT code, HSE06 single point with band energies (25 atoms, 25 k-points, bands at 2 k-points): 86 s on 16 vCPUs (AMD EPYC).", "Our DFT code, r²SCAN single point with band energies (25 atoms, 81 k-points, bands at 4 k-points): 24 s on 4 vCPUs (Intel Xeon 6975P-C).", "Our DFT code, r²SCAN DFPT Γ-point phonons, permittivity and Born charges with their ground state (25 atoms, 32 k-points, further k-points of its own for the field's response): 3.0 min on 4 vCPUs (AMD EPYC 9R45).", "pydefect, finite-size charge corrections, 138 runs: 2 to 3 s each on 4 vCPUs, summing to 4.7 min.", "Its runs, timed or not, include those on the perfect crystal, and any on an element, but not those behind its hull of competing phases."]}}